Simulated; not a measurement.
{"material": "amorphous Y₂O₃", "defect": "interstitial Mg", "method": "These results are calculated by density functional theory, in the hybrid HSE06 unless a key names another functional. The film is modelled by 6 periodic cells, with no surface, which were chosen from 12 for a low energy and a wide gap. First the learned potential PET-MAD-S 1.6 quenched them from the melt at about 600 K/ps, with springs to keep hot anions from pairing. r²SCAN then aged each by keeping whichever of over 100 local disturbances lowered it, and r²SCAN+rVV10 relaxed it to zero stress. Plain r²SCAN then relaxed its atoms once more. Each site is a random hollow of a cell. The film only relaxes about the defect, and isn't melted or annealed with it, so an impurity that was there during growth may be bonded otherwise. The search can move the defect by a bond or more, and to another place at each charge. Our plane-wave PAW DFT code relaxed each charge at fixed volume and spin, first in r²SCAN (500 eV) from distorted starts and from the neighbouring charges' structures, and then in HSE06 (450 eV) from the best of those, at the k-point (¼, ¼, ¼), with Γ too for the band edges. Spin–orbit coupling and zero-point motion are left out. Charged cells have Kumagai and Oba's correction, and vertical levels that of Gake et al., both in our own code, with the film's dielectric constants from perturbation theory in r²SCAN, at Γ in one to three of its cells.", "known_error": "In our tests, mostly on vacancies, H and main-group guests in oxides and nitrides, a site's thermodynamic level in HSE06 moved by 0.05 eV in VASP at the same structures (root mean square), by 0.2 in a cell four times as large, and by 0.2 with 60% more starts, which moved a mean of six sites by 0.1. Most hardly moved, and a few by 1 eV or more. Those starts moved HSE06's vertical levels by 0.4 eV, and formation energies in both HSE06 and r²SCAN by 0.2, apart from two sites in Si₃N₄. Where we compared them, HSE06's gaps of such cells lay from about 1.5 eV under measured ones (SiO₂ and AlN) to about 1 over (Nb₂O₅), so whether a level near an edge is in a real film's gap isn't settled.", "check_against_measurements": "In HSE06, eleven vertical levels in amorphous oxides were 0.9 eV from measured absorption, photoemission and detrapping energies (root mean square), which misses our bar of 0.6, though an absorption also has the attraction that these leave out. The error in a change was 1.2 eV, against 2.1 for predicting none. HSE06's thermodynamic levels in two silicate glasses failed against redox potentials in melts: under 80% of pairs were in order, and changes were worse than predicting none. A melt compensates each charge and these cells don't, and the errors follow the defect's charge, by about 1 eV for each unit.", "definitions": "A level is the Fermi level at which two relaxed charges are equal in energy, whatever barrier lies between them. A vertical level keeps the atoms of its first charge, and has no attraction between electron and hole. Each method's edges are its own highest filled and lowest empty levels of the same cell with nothing added. They can be tail states, and they and the film's own traps can lie on the miscoordinated atoms that a fast quench leaves. U is the level at which a charge gains an electron less that at which it loses one. It is given only at sites where every carrier is on or beside the defect, and the spin on the Mg changes in both steps with no bond between anions made or broken, so its mean needn't be the difference of the mean levels. A carrier counts as spread if under about half of it lies in a sphere of 15 atoms' volume. So small a cell can't hold a shallow, hydrogen-like state. A state with no unpaired electron is spin-restricted. Each method has its own state of each charge, which is the lowest that it found, except that one with a spread carrier has to be 0.7 eV lower to count, and one with a carrier trapped elsewhere 0.5 eV. Charges that weren't tried can be lower, as the film itself can trap further carriers. A bond is any contact within 0.45 Å of the covalent radii's sum that no third atom bridges at over 80°. Formation energies have the Fermi level at the method's own valence edge, and exchange atoms with hcp Mg. They leave out what the glass itself gained, where undoing the defect shows a gain. If the Mg held all the change, its formal valence would be the charge. An atom's spin or share is that in its Voronoi cell.", "charges_tried": ["+2", "+1", "0"], "site": "1 of 6", "place_angstrom": [10.05, 1.16, 7.25], "the_host_cells_atoms_by_number_of_bonds_in_r2scan": {"O": {"3": 5, "4": 50, "5": 8}, "Y": {"5": 7, "6": 25, "7": 10}}, "structure_before_relaxing_made_from_the_r2scan_host": {"lattice_angstrom": [[11.447, -0.63, -0.244], [-0.638, 11.466, -0.022], [-0.244, -0.023, 11.673]], "positions_angstrom": {"O1": [-1.3, 8.05, 9.41], "O2": [4.0, 6.81, 1.07], "O3": [8.8, 2.86, 5.85], "O4": [5.78, 7.63, 10.73], "O5": [1.81, 8.59, 10.9], "O6": [0.43, 0.44, 5.36], "O7": [6.65, 5.48, 5.06], "O8": [5.07, 10.52, 9.45], "O9": [8.83, 3.55, 8.6], "O10": [-0.7, 9.16, 1.56], "O11": [3.19, 5.46, 10.07], "O12": [2.24, 10.98, 5.9], "O13": [8.28, -0.29, 6.14], "O14": [6.26, 0.09, 3.66], "O15": [3.52, 0.38, 0.17], "O16": [0.03, 3.44, 5.48], "O17": [-0.06, -0.43, 8.0], "O18": [3.64, 8.21, 5.31], "O19": [1.57, 3.21, 3.0], "O20": [1.84, 8.87, 2.62], "O21": [0.8, 0.23, 2.47], "O22": [4.72, 2.77, 2.0], "O23": [3.01, 5.08, 6.77], "O24": [7.94, 8.95, 0.89], "O25": [8.37, 0.71, 9.54], "O26": [5.53, 4.9, 7.53], "O27": [2.99, 2.26, 8.83], "O28": [9.39, 0.52, 3.33], "O29": [6.64, 1.1, 11.92], "O30": [5.51, 8.12, 3.34], "O31": [0.7, 2.22, -0.08], "O32": [1.08, 6.11, 1.84], "O33": [-0.35, 8.97, 4.67], "O34": [5.81, 2.56, 5.43], "O35": [0.27, 5.18, 10.81], "O36": [4.89, 10.85, 6.35], "O37": [9.27, 5.97, 3.02], "O38": [9.59, -0.06, 0.45], "O39": [6.35, 5.49, 1.85], "O40": [11.61, 1.63, 8.48], "O41": [9.11, 3.28, -0.02], "O42": [0.09, 5.55, 8.01], "O43": [2.23, 10.83, 8.69], "O44": [5.15, 9.82, 0.6], "O45": [5.81, 1.82, 8.56], "O46": [5.98, 4.23, 10.79], "O47": [6.59, 8.0, 6.32], "O48": [10.36, 3.0, 2.43], "O49": [-0.21, 10.53, -0.76], "O50": [1.36, 8.22, 7.58], "O51": [3.91, 5.42, 4.12], "O52": [2.92, 2.34, 5.83], "O53": [8.22, 9.22, 4.02], "O54": [7.69, 6.01, 8.68], "O55": [8.14, 9.51, 9.65], "O56": [3.49, 0.3, 3.05], "O57": [7.76, 3.11, 3.06], "O58": [9.33, 6.18, -0.13], "O59": [0.42, 6.11, 4.71], "O60": [4.09, 7.62, 8.34], "O61": [9.28, 5.51, 5.91], "O62": [2.62, 3.92, 0.46], "O63": [9.37, 8.07, 6.42], "Y64": [1.16, 10.48, 4.11], "Y65": [1.22, 10.2, 0.86], "Y66": [7.77, 1.39, 4.68], "Y67": [0.34, 4.14, 1.16], "Y68": [1.62, 0.89, 7.28], "Y69": [4.86, 6.48, 6.02], "Y70": [3.28, 9.46, 7.07], "Y71": [6.36, 11.52, 7.91], "Y72": [11.13, 6.74, 6.16], "Y73": [5.57, 5.92, 9.46], "Y74": [9.8, 5.29, 9.64], "Y75": [4.41, 0.82, 4.96], "Y76": [7.59, 4.46, 6.9], "Y77": [2.62, 1.95, 1.62], "Y78": [8.35, 4.93, 1.28], "Y79": [1.99, 4.41, 4.89], "Y80": [5.32, 0.27, 1.66], "Y81": [4.69, 4.58, 0.61], "Y82": [-2.12, 10.66, 2.46], "Y83": [8.75, 1.7, 1.48], "Y84": [0.02, 1.93, 3.84], "Y85": [0.39, 9.52, 9.13], "Y86": [10.55, 3.02, 7.24], "Y87": [8.13, 7.09, 4.72], "Y88": [9.85, 4.14, 4.25], "Y89": [2.1, 6.53, 0.02], "Y90": [10.53, 0.22, 10.05], "Y91": [3.43, 7.42, 3.22], "Y92": [7.4, 2.61, 10.11], "Y93": [9.57, 10.1, 5.76], "Y94": [6.12, 7.79, 1.3], "Y95": [7.08, 10.56, -0.57], "Y96": [2.21, 6.3, 8.28], "Y97": [4.32, 3.16, 7.29], "Y98": [4.16, 0.7, 9.82], "Y99": [1.54, 3.42, 10.1], "Y100": [4.05, 8.82, 10.4], "Y101": [8.08, 8.0, 8.1], "Y102": [6.09, 9.63, 4.83], "Y103": [5.78, 4.07, 3.63], "Y104": [9.33, 8.27, 11.15], "Y105": [-0.12, 7.55, 2.96], "Mg106": [10.05, 1.16, 7.25]}}, "gap_in_hse06_ev": 5.4, "gap_in_r2scan_ev": 4.39, "levels": [{"charges": "+2/+1", "above_valence_edge_in_hse06_ev": 4.37, "below_conduction_edge_in_hse06_ev": 1.04, "above_valence_edge_in_r2scan_ev": 3.51, "notes_on_hse06": ["Here a carrier lies mainly on the film's atoms beyond the defect's first neighbours at charge +1, in a trap that the film has anyway or that the defect made."]}, {"charges": "+1/0", "above_valence_edge_in_hse06_ev": 4.56, "below_conduction_edge_in_hse06_ev": 0.84, "above_valence_edge_in_r2scan_ev": 3.83, "notes_on_hse06": ["Here a carrier lies mainly on the film's atoms beyond the defect's first neighbours at charge +1 and 0, in a trap that the film has anyway or that the defect made."]}], "states_in_hse06": [{"charge": "+2", "unpaired_electrons": 0, "lowest_of_the_charges_tried_at_fermi_levels": "below 4.37 eV", "formation_energy_in_r2scan_ev": -5.67, "correction_included_in_hse06_ev": 0.62, "bonds_of_the_added_Mg": "O at 2.00, O at 2.04, O at 2.11, O at 2.16, O at 2.16 Å", "other_minima": [{"uncorrected_energy_over_this_in_hse06_ev": 0.09, "unpaired_electrons": 0}], "unpaired_electrons_tried_in_either_method": [0], "starts": {"HSE06": 2, "r²SCAN": 9}, "largest_force_ev_per_angstrom": 0.026, "relaxed_positions_of_atoms_that_moved_over_0.15_angstrom": {"O11": [3.04, 5.49, 10.02], "O13": [8.59, -0.17, 6.56], "O17": [-0.12, -0.64, 7.72], "O27": [2.78, 2.3, 8.86], "O28": [9.42, 0.44, 3.49], "O30": [5.48, 8.01, 3.24], "O31": [0.82, 2.42, 0.14], "O32": [1.39, 6.23, 2.03], "O33": [-0.39, 9.08, 4.54], "O35": [0.17, 5.3, 11.14], "O38": [9.49, -0.01, 0.61], "O40": [11.18, 1.22, 8.62], "O41": [8.95, 3.2, 0.08], "O42": [0.34, 4.97, 8.48], "O45": [5.65, 1.81, 8.64], "O53": [8.08, 9.18, 3.91], "O55": [8.2, 9.58, 9.43], "O57": [7.77, 3.04, 3.23], "O63": [9.26, 8.12, 6.23], "Y67": [0.53, 4.28, 1.41], "Y71": [6.15, 11.56, 7.93], "Y72": [11.08, 6.96, 5.99], "Y83": [8.63, 1.72, 1.65], "Y86": [10.49, 2.83, 7.35], "Y90": [10.64, 0.49, 10.72], "Y93": [9.55, 10.08, 5.44], "Y98": [3.98, 0.73, 9.82], "Y99": [1.48, 3.66, 10.11], "Y102": [5.9, 9.48, 4.71], "Mg106": [9.73, -0.34, 8.24]}}, {"charge": "+1", "unpaired_electrons": 1, "carriers": "some trapped elsewhere in the film", "lowest_of_the_charges_tried_at_fermi_levels": "above 4.37 eV and below 4.56 eV", "formation_energy_in_r2scan_ev": -2.16, "correction_included_in_hse06_ev": 0.29, "bonds_of_the_added_Mg": "O at 1.99, O at 2.03, O at 2.10, O at 2.15, O at 2.21 Å", "atoms_with_most_spin": [{"atom": "Y98", "spin": 0.21, "from_the_added_atom_angstrom": 5.9, "bonds": "O at 2.21, O at 2.23, O at 2.24, O at 2.34, O at 2.35 Å"}, {"atom": "Y99", "spin": 0.2, "from_the_added_atom_angstrom": 5.1, "bonds": "O at 2.23, O at 2.23, O at 2.24, O at 2.30, O at 2.34 Å"}, {"atom": "Y81", "spin": 0.12, "from_the_added_atom_angstrom": 8.2, "bonds": "O at 2.16, O at 2.23, O at 2.25, O at 2.26, O at 2.45, O at 2.72 Å"}], "other_minima": [{"uncorrected_energy_over_this_in_hse06_ev": 0.58, "unpaired_electrons": 1}, {"uncorrected_energy_over_this_in_hse06_ev": 0.66, "unpaired_electrons": 1, "carriers": "on or beside the defect"}], "unpaired_electrons_tried_in_either_method": [1], "starts": {"HSE06": 3, "r²SCAN": 22}, "largest_force_ev_per_angstrom": 0.042, "relaxed_positions_of_atoms_that_moved_over_0.15_angstrom": {"O1": [-1.27, 8.04, 9.25], "O10": [-0.69, 9.1, 1.33], "O13": [8.54, -0.24, 6.54], "O15": [3.51, 0.23, 0.22], "O17": [-0.15, -0.63, 7.71], "O27": [2.74, 2.26, 8.69], "O28": [9.43, 0.4, 3.49], "O30": [5.38, 8.11, 3.21], "O31": [0.93, 2.38, 0.11], "O32": [1.15, 6.25, 1.9], "O33": [-0.7, 9.43, 4.11], "O40": [11.16, 1.27, 8.54], "O41": [9.1, 3.15, 0.07], "O45": [5.68, 1.89, 8.68], "O46": [6.29, 4.43, 10.93], "O49": [-0.23, 10.67, -0.86], "O53": [7.98, 9.16, 3.92], "O55": [8.18, 9.59, 9.4], "O57": [7.78, 3.01, 3.25], "O62": [2.62, 4.23, 0.63], "O63": [9.4, 8.0, 6.16], "Y64": [1.19, 10.59, 3.98], "Y66": [7.79, 1.29, 4.83], "Y67": [0.42, 4.27, 1.3], "Y71": [6.13, 11.6, 7.95], "Y72": [11.04, 6.54, 6.31], "Y78": [8.29, 4.95, 1.1], "Y83": [8.67, 1.68, 1.67], "Y90": [10.66, 0.52, 10.68], "Y93": [9.58, 10.03, 5.4], "Y98": [3.98, 0.8, 9.87], "Y99": [1.79, 3.54, 10.25], "Y101": [8.12, 8.02, 7.88], "Y102": [5.89, 9.49, 4.73], "Y104": [9.31, 8.27, 10.99], "Mg106": [9.72, -0.29, 8.18]}}, {"charge": "0", "unpaired_electrons": 0, "carriers": "some trapped elsewhere in the film", "lowest_of_the_charges_tried_at_fermi_levels": "above 4.56 eV", "formation_energy_in_r2scan_ev": 1.66, "bonds_of_the_added_Mg": "O at 1.98, O at 2.02, O at 2.09, O at 2.12, O at 2.24 Å", "shortest_new_or_shortened_unbridged_contacts_between_the_films_cations": ["Y81–Y98 at 4.03 Å"], "trapped_pairs": [{"what": "a pair of electrons", "mainly_on": [{"atom": "Y98", "share": 0.2, "from_the_added_atom_angstrom": 5.9, "bonds": "O at 2.25, O at 2.27, O at 2.30, O at 2.34, O at 2.34, Y at 4.03 Å"}, {"atom": "Y81", "share": 0.18, "from_the_added_atom_angstrom": 7.8, "bonds": "O at 2.14, O at 2.21, O at 2.21, O at 2.31, O at 2.77, Y at 4.03 Å"}, {"atom": "Y99", "share": 0.17, "from_the_added_atom_angstrom": 5.1, "bonds": "O at 2.21, O at 2.24, O at 2.31, O at 2.36, O at 2.37 Å"}, {"atom": "Y77", "share": 0.1, "from_the_added_atom_angstrom": 6.6, "bonds": "O at 2.15, O at 2.29, O at 2.30, O at 2.33, O at 2.52, O at 2.54, O at 2.89 Å"}]}], "other_minima": [{"uncorrected_energy_over_this_in_hse06_ev": 0.32, "unpaired_electrons": 2}], "unpaired_electrons_tried_in_either_method": [0, 2], "starts": {"HSE06": 2, "r²SCAN": 35}, "largest_force_ev_per_angstrom": 0.031, "relaxed_positions_of_atoms_that_moved_over_0.15_angstrom": {"O1": [-1.27, 8.04, 9.21], "O2": [3.93, 7.47, 1.0], "O4": [5.65, 7.79, 10.72], "O5": [1.69, 8.51, 10.8], "O8": [5.01, 10.6, 9.64], "O10": [-0.71, 9.07, 1.34], "O13": [8.56, -0.21, 6.56], "O15": [3.7, -0.28, 0.13], "O17": [-0.14, -0.64, 7.7], "O18": [3.77, 8.35, 5.21], "O21": [0.86, 0.28, 2.31], "O22": [4.79, 2.67, 2.12], "O24": [8.02, 8.88, 0.74], "O27": [2.76, 2.25, 8.65], "O28": [9.44, 0.44, 3.5], "O30": [5.58, 7.85, 3.35], "O31": [0.94, 2.39, 0.13], "O32": [1.15, 6.26, 1.89], "O33": [-0.72, 9.45, 4.09], "O38": [9.57, -0.04, 0.61], "O39": [6.24, 5.37, 1.79], "O40": [11.17, 1.26, 8.54], "O44": [5.47, 9.91, 0.84], "O46": [6.37, 4.43, 10.84], "O49": [-0.24, 10.67, -0.85], "O53": [7.98, 9.22, 3.92], "O55": [8.16, 9.58, 9.4], "O57": [7.76, 3.03, 3.23], "O59": [0.34, 6.24, 4.74], "O60": [4.09, 7.49, 8.07], "O62": [2.71, 4.29, 0.68], "O63": [9.39, 8.03, 6.12], "Y64": [1.18, 10.59, 4.0], "Y66": [7.77, 1.32, 4.85], "Y67": [0.44, 4.28, 1.29], "Y71": [6.15, 11.5, 8.01], "Y72": [11.02, 6.56, 6.32], "Y78": [8.26, 4.95, 1.04], "Y81": [4.83, 4.12, 0.45], "Y82": [-2.1, 10.51, 2.46], "Y83": [8.7, 1.71, 1.67], "Y87": [8.0, 7.06, 4.59], "Y90": [10.67, 0.53, 10.69], "Y93": [9.57, 10.05, 5.4], "Y98": [4.02, 0.8, 9.87], "Y99": [1.88, 3.48, 10.26], "Y100": [3.9, 9.11, 10.92], "Y101": [8.14, 8.03, 7.86], "Y102": [5.88, 9.49, 4.72], "Y104": [9.32, 8.26, 10.97], "Mg106": [9.76, -0.28, 8.18]}}]}